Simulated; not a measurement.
{"material": "amorphous SiO₂/largely crystalline HfO₂ with an oxide layer of 50% Mg and 50% Zr", "family": "dipole layers between amorphous silica and largely crystalline hafnia", "design": {"dopant": "Zr", "codopant": "Mg", "share": 50}, "added_cations_1e14_per_cm2": {"Mg": 3.63, "Zr": 3.63}, "method": "Learned potentials made this structure. NEP89 quenched the two films, and PET-MAD relaxed them, and then, with every mass set to 25 u, melted the middle of the stack at 5000 K, held it at 3200 K for 4.5 ps, cooled it to 1400 K in 9 ps and then to 100 K, and relaxed it. r²SCAN at 500 eV (PAW, Γ point, dipole correction) then relaxed it for up to 12 steps, towards 0.12 eV/Å. Atoms tagged 0 stayed where the potentials put them, and those tagged 2 moved as one body. The undoped stacks' and crystalline oxides' values were calculated beforehand in the DFT code, with the same PAW files. A threshold shift is the vacuum step of a blank, which is the same stack with a layer of HfO₂, less this stack's.", "check_against_measurements": "This method missed its check: for six elements, differences between mean shifts were 0.32 V off, where 0.25 was allowed and predicting no change gives 0.44. That supports a large change's direction, and not its size. The other quantities are unchecked. No measured shift was compared for Zr.", "limits": "There is no silicon channel, gate metal or fixed charge, and the layer was put at the interface by hand. The potentials have no explicit long-range electrostatics. PET-MAD's energies favour large dipoles more than r²SCAN's do, so it probably exaggerates differences between layers. The slab's free faces can set its gap. The melt's height is fixed by an assumed volume for each oxide, which the added thickness mostly repeats.", "note": "This is one small glass. Its step scatters from glass to glass by 0.6 to 1.2 V, depending on the layer, so only the mean of many is a prediction. A state's shares are as the DFT code divides it among the atoms, and another division would give other shares.", "zero_of_the_shifts": "The blank only adds HfO₂ to HfO₂, which should shift nothing, yet its vacuum step lies 0.26 ± 0.05 V from that of the stack with no layer, for an unknown cause. So the zero of these shifts is unsure by about that much, and those from the blank were mostly more negative than the measured ones. This layer's mean shift is negative from the blank and positive from the stack with no layer, so the calculation doesn't show which way it moves a threshold.", "threshold_shift_of_all_cells_V": {"mean": -0.186, "standard_error": 0.068, "cells": 127, "mean_from_the_stack_with_no_layer": 0.075}, "r2SCAN": {"vacuum_step_hafnia_less_silica_eV": -1.465, "slab_gap_eV": 4.106, "highest_filled_state_shares": {"O": 0.95, "Si": 0.0, "Hf": 0.01, "Mg": 0.0, "Zr": 0.03}, "lowest_empty_state_shares": {"O": 0.39, "Si": 0.0, "Hf": 0.61, "Mg": 0.0, "Zr": 0.0}, "threshold_shift_V": -0.162, "largest_force_left_eV_per_angstrom": 0.092, "dopants": {"Mg": {"effective_coordination_number": 3.81, "oxygen_bond_angstrom": 2.001, "share_of_its_oxygens_on_Si": 0.73, "share_of_its_oxygens_on_Hf": 0.47}, "Zr": {"effective_coordination_number": 4.59, "oxygen_bond_angstrom": 2.047, "share_of_its_oxygens_on_Si": 0.44, "share_of_its_oxygens_on_Hf": 0.44}}, "Si_O_Si_bridges": 41, "oxygens_on_one_Si": 15, "O_O_bonds": 0}, "structure_from_the_learned_potentials": {"cell_angstrom": [10.5, 10.5, 29.0], "elements": "O O O Si O Si Si Si O O O O O O Si O Si Si O O O O O O Si O Si O O Si Si Si O Si O O O Si Si O O O O O O O O Si O O O Si O Si O O O O O O Si O Si O Si O Si O Si O Si O O O O O O O Hf O O O O O O Hf Hf Hf O Hf O Hf O O Hf O O O O O O O O O O Hf O O Hf O O O O Hf O Hf Hf O O O O Hf O Hf O O Hf O O O Hf Hf O O Hf Hf Hf Hf O Hf Hf O O Hf Mg O Mg O O O Zr Zr Mg O O Mg O O Zr O O O O Zr", "tags": "10100011111111100111100011000101010111110011101110101110000000100111000011211211212212221111122212121121122211221111222221211221111121222221222111111111111111111111", "positions_angstrom": [[4.117, 9.26, 12.209], [4.009, 0.845, 6.039], [3.846, 1.172, 16.163], [4.506, 9.771, 6.154], [3.148, 3.468, 6.507], [2.521, 4.906, 7.103], [3.81, 4.949, 9.992], [8.158, 2.093, 9.909], [2.255, 3.084, 14.562], [7.835, 5.988, 9.633], [6.887, 5.269, 13.578], [0.684, 6.707, 12.313], [2.811, 5.799, 10.928], [6.477, 0.001, 12.439], [7.299, 2.432, 16.366], [4.399, 2.02, 8.399], [7.486, 9.611, 6.346], [4.89, 2.187, 9.906], [6.307, 7.744, 14.212], [4.42, 1.075, 10.987], [8.468, 0.915, 11.007], [7.993, 0.663, 6.204], [10.472, 0.589, 6.589], [8.596, 8.468, 5.931], [5.194, 10.209, 11.498], [6.508, 2.301, 9.83], [9.773, 7.464, 6.487], [3.448, 8.718, 5.443], [9.188, 4.302, 8.617], [4.926, 1.173, 14.906], [3.411, 1.947, 7.102], [9.111, 4.984, 10.075], [0.634, 7.739, 5.598], [1.277, 5.441, 11.39], [2.069, 1.305, 7.76], [4.344, 1.811, 13.558], [2.696, 5.597, 17.58], [7.846, 0.895, 12.536], [9.622, 7.113, 11.975], [8.623, 3.471, 10.715], [2.666, 6.396, 6.395], [0.243, 10.16, 8.984], [9.532, 8.101, 10.664], [3.844, 3.362, 10.534], [1.405, 4.014, 12.115], [9.349, 5.873, 6.414], [5.858, 9.758, 10.096], [9.92, 9.951, 14.588], [1.499, 8.458, 10.348], [8.902, 1.745, 8.483], [8.242, 1.132, 16.383], [9.834, 4.478, 7.128], [5.375, 5.216, 10.222], [7.069, 6.82, 13.135], [0.259, 5.385, 10.118], [1.863, 9.152, 7.283], [10.144, 7.732, 8.064], [6.03, 9.548, 5.573], [9.42, 3.087, 6.323], [0.948, 4.583, 7.277], [9.185, 1.55, 6.882], [3.348, 5.159, 8.46], [6.404, 6.46, 10.147], [7.209, 9.273, 7.908], [2.166, 7.961, 6.169], [7.659, 2.344, 13.091], [0.124, 8.565, 9.47], [6.466, 7.098, 11.645], [1.078, 0.036, 7.644], [4.611, 9.432, 7.752], [5.838, 8.989, 8.706], [5.655, 7.423, 9.095], [0.528, 4.591, 16.131], [2.466, 8.209, 13.83], [1.653, 4.433, 23.505], [6.397, 2.442, 17.797], [5.799, 8.006, 19.929], [4.092, 0.924, 23.554], [9.897, 1.015, 17.598], [8.273, 4.69, 19.386], [1.688, 2.686, 21.548], [9.209, 2.817, 18.241], [1.652, 0.933, 23.501], [6.904, 7.927, 23.505], [0.786, 0.945, 19.89], [5.529, 4.427, 22.031], [0.281, 4.429, 22.029], [8.197, 6.176, 23.129], [0.465, 4.379, 19.715], [7.519, 2.796, 19.493], [3.325, 10.12, 18.611], [1.616, 6.134, 19.337], [5.41, 6.284, 18.074], [4.094, 4.426, 23.555], [5.529, 0.925, 22.032], [9.342, 0.928, 23.557], [4.284, 4.018, 16.39], [1.69, 9.677, 21.547], [0.191, 6.491, 17.844], [9.345, 4.428, 23.555], [5.886, 9.72, 17.879], [0.47, 7.882, 19.986], [9.66, 2.68, 21.739], [7.919, 3.898, 16.146], [1.15, 2.078, 17.566], [8.196, 9.675, 23.13], [9.666, 9.681, 21.741], [4.412, 2.675, 21.742], [7.085, 9.794, 19.515], [3.886, 8.182, 16.391], [6.939, 6.178, 21.546], [9.664, 6.178, 21.736], [3.626, 2.5, 18.726], [4.33, 4.492, 18.371], [2.872, 7.78, 19.342], [2.549, 4.815, 15.663], [8.194, 2.678, 23.132], [4.414, 9.674, 21.739], [6.94, 9.672, 21.548], [6.904, 4.43, 23.502], [1.654, 7.926, 23.499], [4.679, 0.96, 18.068], [1.69, 6.174, 21.543], [9.439, 7.938, 17.504], [5.446, 10.156, 14.891], [4.414, 6.175, 21.739], [0.278, 0.931, 22.032], [5.794, 0.955, 19.904], [0.239, 0.506, 15.532], [5.847, 4.342, 19.821], [1.56, 9.513, 19.462], [1.724, 2.799, 19.424], [9.346, 7.926, 23.552], [8.415, 0.737, 19.216], [0.281, 7.927, 22.027], [5.532, 7.925, 22.032], [2.945, 6.175, 23.127], [2.944, 2.677, 23.13], [4.094, 7.925, 23.556], [7.069, 6.281, 19.262], [2.945, 9.674, 23.129], [6.938, 2.676, 21.549], [6.901, 0.926, 23.502], [4.471, 8.164, 18.232], [7.221, 9.414, 14.748], [0.222, 9.3, 13.372], [8.1, 4.054, 12.608], [6.092, 2.298, 15.275], [2.948, 4.583, 19.822], [8.578, 0.026, 13.755], [1.911, 9.214, 12.235], [4.222, 7.975, 14.507], [5.622, 4.533, 14.962], [9.101, 8.927, 15.668], [8.974, 5.601, 11.725], [1.896, 1.599, 15.808], [8.238, 8.161, 19.098], [1.874, 0.764, 12.38], [2.681, 2.477, 12.636], [8.584, 7.512, 13.168], [3.931, 5.886, 14.572], [8.158, 6.343, 17.364], [0.129, 9.606, 17.985], [9.497, 4.686, 17.387]]}, "structure_after_r2SCAN": {"cell_angstrom": [10.5, 10.5, 29.0], "elements": "O O O Si O Si Si Si O O O O O O Si O Si Si O O O O O O Si O Si O O Si Si Si O Si O O O Si Si O O O O O O O O Si O O O Si O Si O O O O O O Si O Si O Si O Si O Si O Si O O O O O O O Hf O O O O O O Hf Hf Hf O Hf O Hf O O Hf O O O O O O O O O O Hf O O Hf O O O O Hf O Hf Hf O O O O Hf O Hf O O Hf O O O Hf Hf O O Hf Hf Hf Hf O Hf Hf O O Hf Mg O Mg O O O Zr Zr Mg O O Mg O O Zr O O O O Zr", "tags": "10100011111111100111100011000101010111110011101110101110000000100111000011211211212212221111122212121121122211221111222221211221111121222221222111111111111111111111", "positions_angstrom": [[4.111, 9.281, 12.161], [4.009, 0.845, 6.039], [3.779, 1.193, 16.043], [4.506, 9.771, 6.154], [3.148, 3.468, 6.507], [2.521, 4.906, 7.103], [3.829, 4.99, 9.989], [8.172, 2.13, 9.905], [2.291, 3.196, 14.392], [7.842, 6.005, 9.623], [6.914, 5.343, 13.463], [0.719, 6.738, 12.29], [2.831, 5.848, 10.912], [6.42, 0.135, 12.4], [7.236, 2.549, 16.15], [4.399, 2.02, 8.399], [7.486, 9.611, 6.346], [4.902, 2.219, 9.886], [6.335, 7.782, 14.196], [4.376, 1.092, 10.917], [8.471, 0.956, 11.002], [7.993, 0.663, 6.204], [10.472, 0.589, 6.589], [8.596, 8.468, 5.931], [5.173, 10.254, 11.457], [6.516, 2.344, 9.834], [9.773, 7.464, 6.487], [3.448, 8.718, 5.443], [9.188, 4.302, 8.617], [4.845, 1.136, 14.784], [3.411, 1.947, 7.102], [9.13, 5.019, 10.061], [0.634, 7.739, 5.598], [1.283, 5.494, 11.324], [2.069, 1.305, 7.76], [4.213, 1.681, 13.437], [2.611, 5.627, 17.379], [7.824, 0.956, 12.515], [9.656, 7.154, 11.958], [8.648, 3.505, 10.712], [2.666, 6.396, 6.395], [0.243, 10.16, 8.984], [9.552, 8.137, 10.651], [3.861, 3.398, 10.523], [1.378, 4.037, 11.986], [9.349, 5.873, 6.414], [5.866, 9.779, 10.082], [9.907, 10.036, 14.487], [1.528, 8.43, 10.283], [8.902, 1.745, 8.483], [8.267, 1.321, 16.186], [9.834, 4.478, 7.128], [5.388, 5.249, 10.254], [7.102, 6.901, 13.089], [0.267, 5.472, 10.052], [1.863, 9.152, 7.283], [10.144, 7.732, 8.064], [6.03, 9.548, 5.573], [9.42, 3.087, 6.323], [0.948, 4.583, 7.277], [9.185, 1.55, 6.882], [3.348, 5.159, 8.46], [6.423, 6.488, 10.15], [7.209, 9.273, 7.908], [2.166, 7.961, 6.169], [7.709, 2.4, 13.108], [0.135, 8.564, 9.448], [6.502, 7.204, 11.605], [1.078, 0.036, 7.644], [4.611, 9.432, 7.752], [5.838, 8.989, 8.706], [5.655, 7.423, 9.095], [0.425, 4.822, 15.754], [2.41, 8.349, 13.805], [1.704, 4.641, 23.3], [6.419, 2.601, 17.625], [5.828, 8.228, 19.728], [4.143, 1.132, 23.35], [9.915, 1.239, 17.394], [8.311, 4.93, 19.122], [1.739, 2.894, 21.343], [9.197, 3.082, 17.91], [1.703, 1.141, 23.296], [6.956, 8.135, 23.301], [0.825, 1.157, 19.69], [5.581, 4.635, 21.827], [0.332, 4.638, 21.824], [8.249, 6.384, 22.924], [0.5, 4.554, 19.621], [7.568, 3.051, 19.275], [3.405, 10.299, 18.51], [1.624, 6.287, 19.139], [5.399, 6.477, 17.897], [4.146, 4.634, 23.351], [5.58, 1.133, 21.828], [9.394, 1.137, 23.352], [4.323, 4.16, 16.218], [1.741, 9.886, 21.342], [0.164, 6.554, 17.679], [9.396, 4.636, 23.35], [5.941, 9.931, 17.664], [0.459, 8.088, 19.734], [9.712, 2.889, 21.534], [7.683, 4.084, 15.872], [1.16, 2.313, 17.355], [8.247, 9.884, 22.926], [9.717, 9.889, 21.537], [4.464, 2.884, 21.537], [7.13, 10.018, 19.314], [3.859, 8.278, 16.261], [6.991, 6.386, 21.341], [9.715, 6.386, 21.531], [3.646, 2.687, 18.562], [4.342, 4.68, 18.178], [2.856, 7.942, 19.094], [2.556, 4.936, 15.437], [8.246, 2.886, 22.927], [4.466, 9.883, 21.534], [6.992, 9.88, 21.343], [6.955, 4.638, 23.297], [1.705, 8.135, 23.294], [4.711, 1.168, 17.91], [1.742, 6.383, 21.338], [9.55, 8.126, 17.484], [5.371, 10.117, 14.78], [4.466, 6.384, 21.534], [0.33, 1.139, 21.827], [5.821, 1.133, 19.718], [0.232, 0.656, 15.349], [5.901, 4.53, 19.61], [1.609, 9.718, 19.265], [1.748, 3.008, 19.23], [9.397, 8.134, 23.347], [8.459, 0.976, 19.007], [0.333, 8.135, 21.822], [5.584, 8.133, 21.827], [2.997, 6.383, 22.923], [2.996, 2.885, 22.926], [4.146, 8.133, 23.351], [7.087, 6.495, 19.043], [2.997, 9.882, 22.925], [6.989, 2.884, 21.344], [6.953, 1.134, 23.297], [4.489, 8.389, 18.065], [7.213, 9.452, 14.808], [0.178, 9.363, 13.263], [8.172, 4.106, 12.618], [6.008, 2.227, 15.149], [2.998, 4.796, 19.655], [8.521, 0.032, 13.7], [1.882, 9.263, 12.157], [4.217, 8.133, 14.364], [5.726, 4.772, 14.934], [9.141, 9.056, 15.631], [9.024, 5.637, 11.7], [1.895, 1.724, 15.625], [8.268, 8.353, 18.992], [1.797, 0.808, 12.222], [2.656, 2.492, 12.459], [8.624, 7.546, 13.149], [3.924, 6.027, 14.416], [8.145, 6.627, 17.138], [0.212, 9.84, 17.786], [9.415, 4.918, 16.989]]}, "run_times": ["melt and quench of 2 cells with the learned potential PET-MAD, 64 runs (164 atoms): 2,145 to 4,724 s each on 4 vCPUs (AMD EPYC, Intel Xeon).", "r²SCAN relaxation, 127 runs (164 atoms): 98 to 1,416 s each on 16 vCPUs (AMD EPYC, Intel Xeon).", "HSE06 single point, 4 runs (164 atoms): 370 to 740 s each on 16 vCPUs (AMD EPYC, Intel Xeon)."]}